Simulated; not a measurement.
{"series": "Displacing an atom A, bonded to 4 X, in crystals AX of the wurtzite structure, with the kick's direction fixed (about 3° off [1 1 −2 0], 33° from pointing at a bonded neighbour)", "what_changes": "the crystal", "about": "These values are gathered from the members' own records, and the series may have further members that aren't given here. A pair of members is compared in the methods that have both. The methods disagree on it if two put it in opposite orders, each by more than any stated margin, and it's otherwise too close to tell if one is within that margin. Signs are counted likewise. A percentage is null where the mean size is within the margin. Agreement between methods doesn't show that they're right.", "quantities": [{"quantity": "the threshold displacement energy for any lasting damage, in eV", "methods_and_checks": ["Molecular dynamics in r²SCAN, in VASP, from rest, in cells of about 140 to 200 atoms. The damage may be among any of the crystal's elements, and not only the struck one. In tetrahedral semiconductors this method passed its check against measurements. It sets r²SCAN's least threshold for a vacancy and an interstitial, over 10 to 16 directions, against one study's least threshold for each atom, as measured by irradiation with electrons: Si in Si, 10.4 against 12.9 eV (−19%, Loferski and Rappaport, Phys. Rev. 111, 432 (1958)); Ge in Ge, 9.52 against 14.5 eV (−34%, Loferski and Rappaport, Phys. Rev. 111, 432 (1958)); C in diamond, 31.1 against 35 eV (−11%, Phys. Rev. B 14, 3690 (1976)); C in SiC (3C), 18 against 21 eV (−14%, Limoge, C. R. Physique 9, 370 (2008)); As in GaAs, 10.4 against 10 eV (+4%, Barry et al., IEEE Trans. Nucl. Sci. 37, 1726 (1990)); P in InP, 10.4 against 8 eV (+30%, Massarani and Bourgoin, Phys. Rev. B 34, 2470 (1986)); Ga in GaN, 23.7 against 19 eV (+25%, IEEE Trans. Nucl. Sci. (2002)). The median error is 19%, against a pass mark of 25%. Of the 13 pairs whose measured values differ by a factor of 1.5 or more, 11 are in the right order, against a mark of 80%, and the error in their log ratios is 32% of those ratios' size, against a mark of 50%. Our rule for an empty site was changed after InP's first results had been seen. That is 7 of the 14 atoms that were planned, and the rest were left out for their cost and their little use in chips. Indium in InP wasn't among them, as its two measurements disagree (3 to 4 eV, and 6.7), but our 10.4 eV is at least 55% over both, and with 6.7 the pairs' order would just miss its mark. Our damage may be among any element and has to last only a picosecond or less, whereas a measurement is put down to one element, and sees only defects that last far longer."], "members": [{"member": "Al in AlN", "note": "The site that is emptied is one of N.", "r²SCAN": 59.0}, {"member": "Ga in GaN", "note": "The site that is emptied is one of N. At 67.5 eV a Ga–Ga distance fell to 1.34 Å, where these PAW files put two free atoms' energy 2.9 eV (4% of the kick) under that with all electrons. At 74.0 eV a Ga–Ga distance fell to 1.30 Å, where these PAW files put two free atoms' energy 4.1 eV (5% of the kick) under that with all electrons.", "r²SCAN": 70.8}]}, {"quantity": "the threshold displacement energy for a vacancy and an interstitial, in eV", "methods_and_checks": ["Molecular dynamics in r²SCAN, in VASP, from rest, in cells of about 140 to 200 atoms. The damage may be among any of the crystal's elements, and not only the struck one. In tetrahedral semiconductors this method passed its check against measurements. It sets r²SCAN's least threshold for a vacancy and an interstitial, over 10 to 16 directions, against one study's least threshold for each atom, as measured by irradiation with electrons: Si in Si, 10.4 against 12.9 eV (−19%, Loferski and Rappaport, Phys. Rev. 111, 432 (1958)); Ge in Ge, 9.52 against 14.5 eV (−34%, Loferski and Rappaport, Phys. Rev. 111, 432 (1958)); C in diamond, 31.1 against 35 eV (−11%, Phys. Rev. B 14, 3690 (1976)); C in SiC (3C), 18 against 21 eV (−14%, Limoge, C. R. Physique 9, 370 (2008)); As in GaAs, 10.4 against 10 eV (+4%, Barry et al., IEEE Trans. Nucl. Sci. 37, 1726 (1990)); P in InP, 10.4 against 8 eV (+30%, Massarani and Bourgoin, Phys. Rev. B 34, 2470 (1986)); Ga in GaN, 23.7 against 19 eV (+25%, IEEE Trans. Nucl. Sci. (2002)). The median error is 19%, against a pass mark of 25%. Of the 13 pairs whose measured values differ by a factor of 1.5 or more, 11 are in the right order, against a mark of 80%, and the error in their log ratios is 32% of those ratios' size, against a mark of 50%. Our rule for an empty site was changed after InP's first results had been seen. That is 7 of the 14 atoms that were planned, and the rest were left out for their cost and their little use in chips. Indium in InP wasn't among them, as its two measurements disagree (3 to 4 eV, and 6.7), but our 10.4 eV is at least 55% over both, and with 6.7 the pairs' order would just miss its mark. Our damage may be among any element and has to last only a picosecond or less, whereas a measurement is put down to one element, and sees only defects that last far longer."], "members": [{"member": "Al in AlN", "note": "The site that is emptied is one of N.", "r²SCAN": 59.0}, {"member": "Ga in GaN", "note": "The site that is emptied is one of N. At 67.5 eV a Ga–Ga distance fell to 1.34 Å, where these PAW files put two free atoms' energy 2.9 eV (4% of the kick) under that with all electrons. At 74.0 eV a Ga–Ga distance fell to 1.30 Å, where these PAW files put two free atoms' energy 4.1 eV (5% of the kick) under that with all electrons.", "r²SCAN": 70.8}]}, {"quantity": "the energy stored in the relaxed damage that the weakest damaging kick leaves, in eV", "methods_and_checks": ["Single points in VASP, without spin, on the damage that r²SCAN's molecular dynamics left, relaxed in r²SCAN. The members' damage may be of different kinds. These energies haven't been checked against measurements."], "members": [{"member": "Al in AlN", "note": "The site that is emptied is one of N.", "r²SCAN": 9.56, "PBEsol": 8.76, "RPBE": 9.09, "HSE06": 9.25}, {"member": "Ga in GaN", "note": "The site that is emptied is one of N. At 67.5 eV a Ga–Ga distance fell to 1.34 Å, where these PAW files put two free atoms' energy 2.9 eV (4% of the kick) under that with all electrons. At 74.0 eV a Ga–Ga distance fell to 1.30 Å, where these PAW files put two free atoms' energy 4.1 eV (5% of the kick) under that with all electrons.", "r²SCAN": 8.15, "PBEsol": 7.4, "RPBE": 7.74, "HSE06": 7.98}], "agreement": {"margin": 0.2, "all methods": {"on_each_member's_sign": {"agree": 2, "disagree": 0}, "on_each_pair's_order": {"agree": 1, "disagree": 0}}, "PBEsol against r²SCAN": {"on_each_member's_sign": {"agree": 2, "disagree": 0}, "on_each_pair's_order": {"agree": 1, "disagree": 0}, "mean_difference": -0.775, "mean_absolute_difference_as_percent_of_the_mean_size": 8.8, "mean_absolute_difference_in_changes_between_members_as_percent_of_their_mean_size": 3.5}, "RPBE against r²SCAN": {"on_each_member's_sign": {"agree": 2, "disagree": 0}, "on_each_pair's_order": {"agree": 1, "disagree": 0}, "mean_difference": -0.44, "mean_absolute_difference_as_percent_of_the_mean_size": 5.0, "mean_absolute_difference_in_changes_between_members_as_percent_of_their_mean_size": 4.3}, "HSE06 against r²SCAN": {"on_each_member's_sign": {"agree": 2, "disagree": 0}, "on_each_pair's_order": {"agree": 1, "disagree": 0}, "mean_difference": -0.24, "mean_absolute_difference_as_percent_of_the_mean_size": 2.7, "mean_absolute_difference_in_changes_between_members_as_percent_of_their_mean_size": 9.9}}}]}